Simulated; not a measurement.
{"formula": "Bi2Ti2O7", "space_group": "Fd-3m", "property": "quasiparticle band gap", "method": {"name": "G₀W₀ from r²SCAN with the DFT code's correction for the incomplete basis, without phonons or spin–orbit coupling, but for the values that name the coupling", "program": "The DFT code, with the basis correction from", "known_error": "In our tests on 28 compounds of Ti, V or Cr, G₀W₀ from r²SCAN with the basis correction and the self-energy's diagonal alone missed 9 measured band gaps by 0.3 eV on average (by 6% in the median) and by 0.9 at worst, and was too wide in 7 and too narrow in 2. It lay from 0.27 eV below to 2.61 eV above the 19 measured optical gaps, which excitons can lower, and differed from them by 32% in the median. Spin–orbit coupling was included in 24 of those tests."}, "notes": ["For the gap with spin–orbit coupling, each band edge is moved as the coupling moves it in r²SCAN.", "Excitons absorb light below this gap: by some tens of meV in a covalent semiconductor, by up to several tenths of an eV in an oxide, and by 1 to 4 eV where molecular ions or separate groups, such as NO₂⁻ or VO₄³⁻, hold them."], "values": {"band_gap_eV": 3.96, "gap_type": "direct, or nearly so", "valence_top_at": "X", "conduction_bottom_at": "X", "least_direct_gap_eV": 3.96, "numerical_error_eV": 0.26, "quasiparticle_weight_at_valence_top": 0.75, "quasiparticle_weight_at_conduction_bottom": 0.75, "gap_between_the_same_states_in_r²SCAN_eV": 3.05, "gap_between_the_same_states_with_bare_exchange_eV": null, "band_gap_with_spin_orbit_eV": 3.54, "valence_top_with_spin_orbit_at": "L", "conduction_bottom_with_spin_orbit_at": "L", "least_direct_gap_with_spin_orbit_eV": 3.54}, "measured": ["Measured: band gap 3.0 eV.", "Measured: band gap 2.8 eV (pyrochlore, approximate).", "Measured: band gap 2.9 eV (powder)."], "structure": {"origin_choice": 2, "cell": {"a": 10.322}, "sites": [["Bi", "16c", 0, 0, 0], ["Ti", "16d", 0.5, 0.5, 0.5], ["O", "8a", 0.125, 0.125, 0.125], ["O", "48f", 0.4264, 0.125, 0.125]], "relaxed_in": "r²SCAN", "starting_structure": "a calculated one from the Materials Project"}, "ground_state": {"method": "r²SCAN", "program": "dft", "energy_above_hull_meV_per_atom": 56, "band_gap_eV": 3.06, "band_gap_with_spin_orbit_eV": 2.63, "magnetic_order": "none"}, "notes_on_the_results": {"notes": ["Other k-points, in another valley or along a flat band, lie so near an edge in energy that whether the gap is direct is too close to tell. Taken at face value, the valence band is about as high at L as at X, and the conduction band is 0.09 eV higher at W than at X.", "On 16 k-points, with the screening and the empty bands cut off at 100 eV, G₀W₀'s gap is an unconverged 3.76 eV between the final edge states. Extrapolating the mesh, from 8 and 16 points, changes that by +0.07 eV. The DFT code's own correction for the incomplete basis, taken from two further runs on that finer mesh, one without it and one with it and with the program's own choice of bands and screening cutoff, changes it by +0.12 eV. An edge lies between the mesh's points, where the correction is interpolated. The numerical error is about ±0.26 eV, mostly from the basis. The basis's share of that error isn't measured for this crystal, but is taken as 40% of the correction, and at least 0.25 eV.", "An edge lies at a k-point that only the coarser mesh has, so the gap with bare exchange isn't given.", "The compact d levels of Ti converge very slowly with the basis in GW, so where they form a band edge, the gap rests on the DFT code's correction for that basis, and may be off by a few tenths of an eV. Its accuracy isn't established for Ti, where the error may be larger.", "As is usual, this G₀W₀ takes only the self-energy's diagonal, and linearises the quasiparticle equation. The weights Z are from the runs without the basis correction.", "The DFT code gives the quasiparticle levels and their correction for the basis, and our own scripts extrapolate them in k-points and interpolate them onto a denser mesh of k-points.", "The remaining notes are on the crystal's structure and ground state.", "Another structure of this formula, one from the Materials Project in space group Pna2_1, lies 38 meV per atom below the crystal."]}, "run_times": {"this_property": ["G₀W₀@r²SCAN quasiparticle energies with their ground state, 2 runs (22 atoms, 720 bands, 100 eV screening cutoff): 25 s (2×2×2 k-mesh) and 31 s (16 k-points) on 4 vCPUs.", "r²SCAN single point with band energies (22 atoms, 4×4×4 k-mesh, bands at 1 k-point): 6 s on 4 vCPUs (Intel Xeon 6975P-C).", "G₀W₀@r²SCAN quasiparticle energies without the basis correction, with their ground state (22 atoms, 16 k-points, 720 bands, 100 eV screening cutoff): 98 s on 4 vCPUs (Intel Xeon).", "G₀W₀@r²SCAN quasiparticle energies with the basis correction, with their ground state (22 atoms, 16 k-points, 503 bands, 101 eV screening cutoff): 1.9 min on 4 vCPUs (Intel Xeon).", "r²SCAN+SOC single point with band energies (22 atoms, 4×4×4 k-mesh, with a search for the band edges over many further k-points): 8 s on 16 vCPUs (AMD EPYC).", "Together these used 20 vCPU-minutes."]}}